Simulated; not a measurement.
{"film": "amorphous La₂Si₂O₇", "guest": "Os", "method": "Plane-wave PAW DFT in our DFT code, at Γ, in fixed periodic cells with one added atom of the guest. Many starts were proposed by a learned potential, and r²SCAN found every structure here, with a cutoff of 330 eV, coarse grids and a held total spin. Energies are single points at those structures, with a free spin and the program's search for lower electronic states, in r²SCAN, r²SCAN+rVV10 and PBEsol at 570 eV, and in HSE06 and DD-PBE0 at 510 eV. (The cutoffs are smooth, and the program's warnings quote their upper ends, 10% higher.) Another method may prefer another site, spin or path than r²SCAN's. DD-PBE0 is PBE0 with 1/ε∞ of exact exchange, here 0.31. A full shell with a wide gap was tested for a magnetic state only in r²SCAN. There is no spin–orbit coupling, and no thermal or zero-point term. A cell's highest filled and lowest empty Kohn–Sham levels are given where they lie at the guest, shifted for its images, which can put them outside the gap.", "cells": "The film is modelled by 6 periodic cells, with no surface, which were chosen from 8 for a low energy, a wide gap and few dangling bonds. First the learned potential PET-MAD-S 1.6 quenched them from the melt at a median rate of about 70 K/ps, with springs to keep hot anions from pairing. r²SCAN, in an earlier build of our DFT code, then aged each by keeping whichever of over 100 local disturbances lowered it, and r²SCAN+rVV10 relaxed it to zero stress. This record uses 2 of them.", "check_against_measurements": "We found no measured energy of solution or charge level to check these against. Ten ions' bonds in silica, two silicate glasses and As₂Se₃ were a mean of 3.7% from those in X-ray absorption, and mostly too long, which missed our mark of 3%. The measured ions have compensating charges nearby, which these lack, and six are in a glass of another composition.", "known_errors": "Cells scatter by a median 0.14 eV, and in 10 trials another seed's first search moved the stablest energy by a mean of 0.15 eV (each about 6% of a typical one), and at worst by 0.65 eV. In cells four times as large, 9 energies at charge +1 moved by a mean of 0.02 eV (about 1%), 16 at +2 by 0.10 eV (2%), and 10 at higher charges by 0.25 eV (5%), and at worst by 0.53 eV. About a tenth of charged sites have a potential that is centred away from the guest, and can be further off. VASP's r²SCAN, at the same structures, differed from 21 energies of solution by a mean of 0.04 eV (1.5%). A search twice as hard found a site over 0.1 eV lower for 16 of 81 charges, and ended that much higher for 3. Real films have rarer and deeper sites, and other defects, than a few small cells do, and their density may differ.", "film_alone": {"atoms_in_a_cell": {"La": 20, "O": 70, "Si": 20}, "density_g_per_cm3": 4.71, "r²SCAN_permittivity_at_Γ_as_a_median_of_three_cells": {"static": 13.55, "optical": 3.24}, "gap_at_Γ_eV": {"r²SCAN": 4.78, "r²SCAN+rVV10": 4.72, "PBEsol": 4.19, "HSE06": 6.01, "DD-PBE0": 7.32}}, "definitions": "An energy of solution is that of moving one atom from its own crystal (hcp Os, relaxed in each semilocal method on a dense mesh), or from the vacuum, to the lowest site found in a cell. Any electrons go to or from the middle of that method's gap. A real contact sets another Fermi level, and each eV higher adds the charge × 1 eV, so a negative energy needn't mean that the metal dissolves. A charge is the whole cell's, and needn't be the guest's oxidation state. Its images are corrected by Kumagai and Oba's scheme. Charges from −1 to +4 were tried. A learned potential relaxed over 100 starts in a cell, in its voids and its bonds, and at each charge r²SCAN relaxed the lowest few and some others. In cell 1 r²SCAN also started from low sites found there for Ir and W. In cell 2 r²SCAN also started from low sites found there for Cr, Be and Ge. The guest replaces no atom, so a slow reaction with the film could end lower. A charge has values only if r²SCAN leaves no loose electron, hole or spin in the film in at least half of the cells, though the film's own bonds may take up or give a pair of electrons. A level under 0 or over the gap lies in a band. Two of the film's atoms count as bonded up to 0.33 Å over their covalent radii's sum, unless both are Si, Ge, B or P and they share two or more N, O or C neighbours. A bond is listed as broken or made only if their distance also changes by over 0.5 Å, and a metal's contacts with metals, Si or Ge aren't listed.", "stablest_charge_at_mid-gap": {"r²SCAN": "+2", "r²SCAN+rVV10": "+2", "PBEsol": "+2", "HSE06": "+3", "DD-PBE0": "+3"}, "its_mean_energy_of_solution_eV": {"from_the_free_atom": {"r²SCAN": -4.86, "r²SCAN+rVV10": -5.46, "PBEsol": -5.73, "HSE06": -4.56, "DD-PBE0": -4.78}}, "references'_moments_μB": {"the_free_atom": 4.0}, "mean_charge_levels_over_the_valence_edge_eV": {"r²SCAN": {"+4/+3": 1.03, "+3/+2": 2.2, "+2/+1": 2.91, "+1/0": 3.25, "0/−1": 3.32}, "r²SCAN+rVV10": {"+4/+3": 1.02, "+3/+2": 2.18, "+2/+1": 2.91, "+1/0": 3.24, "0/−1": 3.32}, "PBEsol": {"+4/+3": 0.96, "+3/+2": 2.04, "+2/+1": 2.38, "+1/0": 2.89, "0/−1": 2.93}, "HSE06": {"+4/+3": 1.67, "+3/+2": 3.1, "+2/+1": 3.72, "+1/0": 4.06, "0/−1": 4.13}, "DD-PBE0": {"+4/+3": 2.33, "+3/+2": 3.85, "+2/+1": 4.55, "+1/0": 4.83, "0/−1": 4.92}}, "methods_agree_on": {"the_stablest_charge": false, "the_sign_from_its_crystal": true, "the_sign_from_the_free_atom": true}, "by_charge": {"−1": {"mean_from_its_crystal_eV": {"r²SCAN": 5.53, "r²SCAN+rVV10": 5.49, "PBEsol": 5.64}, "mean_from_the_free_atom_eV": {"r²SCAN": -2.55, "r²SCAN+rVV10": -3.07, "PBEsol": -3.83, "HSE06": -1.56, "DD-PBE0": -1.27}, "r²SCAN_lowest_sites": {"cell 1": {"from_its_crystal_eV": 5.59, "charge_correction_in_that_eV": 0.14, "film's_bonds_changed": {"broken": {"La–O": 3, "Si–O": 1}, "made": {"La–O": 4}}, "neighbours_Å": "O 1.99, O 2.07, Si 2.25, La 3.17", "guest's_Bader_charge_e": -0.5, "cell's_moment_μB": 1.0, "guest's_Hirshfeld_moment_μB": 0.78, "highest_filled_level": {"over_the_film's_valence_edge_eV": 2.98, "share_on_the_guest": 0.59}, "lowest_empty_level": {"over_the_film's_valence_edge_eV": 4.2, "share_on_the_guest": 0.6}}, "cell 2": {"charge_correction_in_that_eV": 0.12, "film's_bonds_changed": {"broken": {"La–O": 10, "Si–O": 2}, "made": {"La–O": 12, "Si–O": 1}}, "guest's_Bader_charge_e": 0.02, "cell's_moment_μB": 1.0, "guest's_Hirshfeld_moment_μB": 0.8, "highest_filled_level": {"over_the_film's_valence_edge_eV": 2.6, "share_on_the_guest": 0.62}, "lowest_empty_level": {"over_the_film's_valence_edge_eV": 3.59, "share_on_the_guest": 0.64}}}}, "0": {"mean_from_its_crystal_eV": {"r²SCAN": 4.6, "r²SCAN+rVV10": 4.53, "PBEsol": 4.81}, "mean_from_the_free_atom_eV": {"r²SCAN": -3.48, "r²SCAN+rVV10": -4.03, "PBEsol": -4.66, "HSE06": -2.69, "DD-PBE0": -2.54}, "r²SCAN_lowest_sites": {"cell 1": {"from_its_crystal_eV": 4.6, "film's_bonds_changed": {"made": {"La–O": 2}}, "neighbours_Å": "O 2.07, O 2.10, O 2.13, O 2.24, La 2.92", "guest's_Bader_charge_e": 0.28, "cell's_moment_μB": 0, "highest_filled_level": {"over_the_film's_valence_edge_eV": 2.57, "share_on_the_guest": 0.61}}, "cell 2": {"film's_bonds_changed": {"broken": {"La–O": 1}}, "neighbours_Å": "O 1.90, O 2.05, La 3.33", "guest's_Bader_charge_e": 0.05, "cell's_moment_μB": 2.0, "guest's_Hirshfeld_moment_μB": 1.56, "highest_filled_level": {"over_the_film's_valence_edge_eV": 2.39, "share_on_the_guest": 0.74}, "lowest_empty_level": {"over_the_film's_valence_edge_eV": 3.78, "share_on_the_guest": 0.57}, "atoms_within_3.6_Å_of_the_guest_xyz": "O -0.08 1.36 -1.32; O 0.02 -1.04 1.77; O 0.66 -2.90 -0.31; La -2.37 1.84 -0.33; Si 1.13 -0.46 2.76; La -0.39 -0.14 -3.14; O -2.19 1.15 1.98; La 1.59 2.83 -0.26; O 0.94 1.19 2.89; O 3.07 0.66 -0.92; La 2.85 -1.69 -0.29; La -1.29 -2.94 0.95; O -0.68 3.33 0.59"}}}, "+1": {"mean_from_its_crystal_eV": {"r²SCAN": 3.74, "r²SCAN+rVV10": 3.65, "PBEsol": 4.02}, "mean_from_the_free_atom_eV": {"r²SCAN": -4.34, "r²SCAN+rVV10": -4.91, "PBEsol": -5.45, "HSE06": -3.75, "DD-PBE0": -3.7}, "r²SCAN_lowest_sites": {"cell 1": {"from_its_crystal_eV": 3.43, "charge_correction_in_that_eV": 0.12, "film's_bonds_changed": {"broken": {"La–O": 37, "Si–O": 3}, "made": {"La–O": 33, "Si–O": 2}}, "guest's_Bader_charge_e": 0.55, "cell's_moment_μB": 1.0, "guest's_Hirshfeld_moment_μB": 0.77, "highest_filled_level": {"over_the_film's_valence_edge_eV": 2.43, "share_on_the_guest": 0.59}, "lowest_empty_level": {"over_the_film's_valence_edge_eV": 3.92, "share_on_the_guest": 0.62}}, "cell 2": {"charge_correction_in_that_eV": 0.1, "film's_bonds_changed": {"broken": {"La–O": 1}}, "neighbours_Å": "O 1.80, O 2.06, O 2.15", "guest's_Bader_charge_e": 0.49, "cell's_moment_μB": 1.0, "guest's_Hirshfeld_moment_μB": 0.77, "highest_filled_level": {"over_the_film's_valence_edge_eV": 1.84, "share_on_the_guest": 0.69}, "lowest_empty_level": {"over_the_film's_valence_edge_eV": 3.17, "share_on_the_guest": 0.62}}}}, "+2": {"mean_from_the_free_atom_eV": {"r²SCAN": -4.86, "r²SCAN+rVV10": -5.46, "PBEsol": -5.73, "HSE06": -4.46, "DD-PBE0": -4.59}, "r²SCAN_lowest_sites": {"cell 1": {"from_its_crystal_eV": 2.35, "charge_correction_in_that_eV": 0.33, "film's_bonds_changed": {"broken": {"La–O": 43, "Si–O": 2}, "made": {"La–O": 41, "Si–O": 2}}, "neighbours_Å": "O 1.88, O 2.06, O 2.08, O 2.10", "guest's_Bader_charge_e": 1.07, "cell's_moment_μB": 2.0, "guest's_Hirshfeld_moment_μB": 1.52, "highest_filled_level": {"over_the_film's_valence_edge_eV": 2.37, "share_on_the_guest": 0.77}, "lowest_empty_level": {"over_the_film's_valence_edge_eV": 3.9, "share_on_the_guest": 0.61}}, "cell 2": {"charge_correction_in_that_eV": 0.45, "film's_bonds_changed": {"made": {"La–O": 1}}, "guest's_Bader_charge_e": 1.03, "cell's_moment_μB": 2.0, "guest's_Hirshfeld_moment_μB": 1.45, "highest_filled_level": {"over_the_film's_valence_edge_eV": 1.4, "share_on_the_guest": 0.7}, "lowest_empty_level": {"over_the_film's_valence_edge_eV": 2.76, "share_on_the_guest": 0.62}}}}}, "doubts": ["Some of these results are doubtful; see the notes after them."], "notes_on_the_results": {"doubts": ["At charge 0, the cells' sites rank quite differently in PBEsol than in r²SCAN, so the mean there is probably too high, and its levels unsure.", "At charge +3 in cell 2, the film ends 0.32 eV lower in r²SCAN once the guest is taken out again, and that gain isn't counted.", "At charge +3, the cells' sites rank quite differently in PBEsol than in r²SCAN, so the mean there is probably too high, and its levels unsure.", "At charge +4 in cell 2, the film ends 0.32 eV lower in r²SCAN once the guest is taken out again, and that gain isn't counted.", "At charge +4, the cells' sites rank quite differently in HSE06 and DD-PBE0 than in r²SCAN, so the mean there is probably too high, and its levels unsure."]}, "run_times": ["the guest's starting places, by geometry alone, 2 runs: 11 to 14 s each on 4 vCPUs (AMD EPYC 9755).", "relaxations with a learned potential, and not DFT, 24 runs (111 atoms): 6 to 44 s each on one shared H100.", "relaxations at each charge, in r²SCAN at the searches' cutoff, in our DFT code, 2 runs (111 atoms): 419 to 570 s each on one H100.", "relaxations at each charge, in r²SCAN at the searches' cutoff, in our DFT code, 13 runs (111 atoms): 1,209 to 3,681 s each on 4 vCPUs (AMD EPYC 9755).", "relaxations of the film with the guest taken out, in r²SCAN at the searches' cutoff, in our DFT code, 9 runs (110 atoms): 283 to 1,528 s each on 4 vCPUs (AMD EPYC 9755).", "single points in r²SCAN, with the search for lower states, in our DFT code, 9 runs (110 atoms): 70 to 338 s each on 8 vCPUs (AMD EPYC 9755).", "single points in r²SCAN, then r²SCAN+rVV10, then PBEsol, with the search for lower states, in our DFT code, 14 runs (110 to 111 atoms): 94 to 677 s each on 8 vCPUs (AMD EPYC, AMD EPYC 9755, Intel Xeon).", "single points in HSE06, then DD-PBE0, with the search for lower states, in our DFT code, 2 runs (110 atoms): 14 to 22 s each on one H200.", "single points in HSE06, then DD-PBE0, with the search for lower states, in our DFT code, 12 runs (111 atoms): 34 to 70 s each on one H100.", "the free atom in r²SCAN, in our DFT code (1 atoms): 30 s on 8 vCPUs (AMD EPYC).", "the free atom in r²SCAN+rVV10, in our DFT code (1 atoms): 38 s on 8 vCPUs (AMD EPYC).", "the free atom in PBEsol, in our DFT code (1 atoms): 22 s on 8 vCPUs (AMD EPYC).", "the free atom in HSE06, in our DFT code (1 atoms): 49 s on 8 vCPUs (AMD EPYC).", "the free atom in DD-PBE0, in our DFT code (1 atoms): 94 s on 8 vCPUs (AMD EPYC 9755).", "the guest's own crystal, relaxed in r²SCAN, in our DFT code (2 atoms): 19 s on 8 vCPUs (AMD EPYC).", "the guest's own crystal, relaxed in r²SCAN+rVV10, in our DFT code (2 atoms): 22 s on 8 vCPUs (AMD EPYC).", "the guest's own crystal, relaxed in PBEsol, in our DFT code (2 atoms): 13 s on 8 vCPUs (AMD EPYC)."]}